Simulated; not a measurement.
{"formula": "Sr7Ca", "space_group": "P-6m2", "property": "magnetic moments under pressure", "method": {"name": "r²SCAN, from cells of slightly less and more volume with the shape and atoms relaxed, at 0 K", "program": "dft", "known_error": "In our tests of r²SCAN on three strongly magnetic metals, the net moment's fall with pressure was within 12% of the measured one in two of them, but three times too small in YFe₂, and in 29 crystals whose d ln m/d ln V was 1 or more, another meta-GGA found no magnetic order in half, and typically differed by a factor of two in the rest."}, "caution": "Some of these results are doubtful; see the notes after them.", "values": {"log_moment_slope_with_log_volume": null, "hydrostatic_bulk_modulus_GPa": null}, "structure": {"cell": {"a": 8.522, "c": 6.948}, "sites": [["Sr", "1a", 0, 0, 0], ["Sr", "3j", 0.4985, 0.5015, 0], ["Sr", "3k", 0.8335, 0.1665, 0.5], ["Ca", "1d", "1/3", "2/3", 0.5]], "relaxed_in": "r²SCAN", "starting_structure": "a calculated one from the Alexandria database"}, "ground_state": {"method": "r²SCAN", "program": "dft", "energy_above_hull_meV_per_atom": 0, "magnetic_order": "ferromagnetic"}, "notes_on_the_results": {"notes": ["The moments end in another state, even with no strain, so the numbers that follow may be far off, and don't count as results. With 2% less and more volume (steps of 0.02 in ln V), and the shape and atoms relaxed, in the same magnetic order, the pressure changes by +0.26 and −0.24 GPa, which is a bulk modulus of 12.6 GPa. Each 1% of volume changes a by 0.33% and c by 0.33%. The integral of the spin density's size, which is 0.61 μB per atom, changes by +0.92% when squeezed and by −0.97% when stretched, so d ln m/d ln V is −0.47. The net moment changes by +0.034 and −0.031 μB per formula unit.", "Its elastic constants didn't settle whether the structure is mechanically stable, and these results are for it with its symmetry kept.", "The remaining notes are on the crystal's structure and ground state.", "DFT often gives a metal weak moments that the real one lacks, so this one's may not be real."]}, "run_times": {"this_property": ["r²SCAN relaxation in a fixed cell, 5 runs (8 atoms, 252 k-points, spin-polarised): from 24 s (2 steps) to 52 s (1 step) on 16 vCPUs, summing to 3.5 min."]}}